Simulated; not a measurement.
{"formula": "TaNbInC", "space_group": "P-3m1", "property": "relaxed structure and formation energy", "method": {"name": "r²SCAN", "program": "dft", "known_error": "On alloys and other crystals with few anions or none in our tests, it missed measured formation enthalpies by 0.05 eV per atom and volumes by 1.5% on average. Its competing phases and elements may have used any of our builds. Put on one zero, their energies agreed within 0.13 meV per atom in nine of ten, but about one magnetic run in fifty ended in another state."}, "notes": ["A learned potential took the relaxation's first steps, and DFT finished it. No distortion of lower symmetry was looked for, except any that an order of spins or orbitals brings, so the crystal may be unstable against one.", "The values with spin–orbit coupling rest on a further run, with no atom moved. All the others leave it out.", "The hull is built from a list of measured and predicted phases of these elements, in the same method. Most of those were relaxed by a learned potential and then loosely by DFT, which in a few left the potential's cell as it was.", "In our tests the cohesive energies of 22 transition metals missed by 0.4 eV per atom on average, and a compound carries its elements' errors in proportion.", "The states at the Fermi level are averaged over about 0.1 eV.", "A label such as C1 counts that element's sites, in the structure's order.", "Our list of phases has no other structure of this formula, so none was compared."], "structure": {"cell": {"a": 3.164, "c": 14.45}, "sites": [["Ta", "2d", "1/3", "2/3", 0.0828], ["Nb", "2d", "1/3", "2/3", 0.4168], ["In", "2d", "1/3", "2/3", 0.7501], ["C", "1a", 0, 0, 0], ["C", "1b", 0, 0, 0.5]], "relaxed_in": "r²SCAN", "before_relaxation": {"source": "a calculated one from the Open Quantum Materials Database", "space_group": "P-3m1", "cell": {"a": 3.188, "c": 14.492}, "sites": [["Ta", "2d", "1/3", "2/3", 0.0825], ["Nb", "2d", "1/3", "2/3", 0.417], ["In", "2d", "1/3", "2/3", 0.75], ["C", "1a", 0, 0, 0], ["C", "1b", 0, 0, 0.5]]}}, "values": {"formation_energy_eV_per_atom": -0.494, "energy_above_hull_meV_per_atom": 30, "cohesive_energy_eV_per_atom": 6.59, "band_gap_eV": 0.0, "states_at_fermi_level_per_eV_per_atom": 0.41, "unenhanced_sommerfeld_coefficient_mJ_per_K2_per_mol_of_atoms": 0.98, "density_g_per_cm3": 10.62, "volume_Å3_per_atom": 15.66, "magnetic_order": "none", "formation_energy_with_spin_orbit_eV_per_atom": -0.498, "band_gap_with_spin_orbit_eV": 0.0, "states_at_fermi_level_with_spin_orbit_per_eV_per_atom": 0.43, "dimensions_of_bonding": 3, "is_polar": false, "nearest_neighbours_Å": {"Ta–C": 2.18, "Nb–C": 2.19, "Nb–In": 3.03}, "neighbours": {"Ta": "3 C at 2.18 Å, 9 Ta (3 at 3.01 and 6 at 3.16 Å) and 3 In at 3.03 Å", "Nb": "3 C at 2.19 Å, 9 Nb (3 at 3.02 and 6 at 3.16 Å) and 3 In at 3.03 Å", "In": "3 Nb at 3.03 Å, 3 Ta at 3.03 Å and 6 In at 3.16 Å [anticuboctahedron]", "C1": "6 Ta at 2.18 Å [CTa₆ octahedron]", "C2": "6 Nb at 2.19 Å [CNb₆ octahedron]"}, "lowest_mixture_of_other_formulas": [{"formula": "Nb2InC", "space_group": "P6_3/mmc", "share_of_atoms": 0.5, "formation_energy_eV_per_atom": -0.525, "structure_is_from": "the Materials Project"}, {"formula": "Ta2C", "space_group": "P-3m1", "share_of_atoms": 0.375, "formation_energy_eV_per_atom": -0.698, "structure_is_from": "the Materials Project"}, {"formula": "In", "share_of_atoms": 0.125}], "energy_above_that_mixture_meV_per_atom": 30}, "notes_on_the_results": {"notes": ["Through its 3 C, Ta shares edges with 3 Ta, and corners with 9 Ta (Ta–C–Ta 93 to 180°). Through its 3 C, Nb shares edges with 3 Nb, and corners with 9 Nb (Nb–C–Nb 93 to 180°). That count leaves out In.", "The formation energy is relative to bcc Ta, bcc Nb, tetragonal In and graphite.", "No lower state came from starting with parallel or opposed spins."]}, "run_times": {"relaxation_and_ground_state": ["The learned potential PET-MAD, first guess at the structure, which DFT may not use (8 atoms): 10 s on 4 vCPUs (AMD EPYC).", "r²SCAN single point, 8 runs: from 9 s (8 atoms, 288 k-points, light settings) to 35 s (16 atoms, 144 k-points, spin-polarised, light settings) on 4 vCPUs (Intel Xeon), summing to 2.6 min.", "r²SCAN single point, 2 runs (16 atoms, 144 k-points, spin-polarised, light settings): 20 to 23 s each on 16 vCPUs (Intel Xeon).", "r²SCAN relaxation (8 atoms, 288 k-points, 5 steps): 26 s on 4 vCPUs (Intel Xeon).", "r²SCAN single point with band energies (8 atoms, 441 k-points, bands at 192 k-points): 11 s on 16 vCPUs (Intel Xeon).", "r²SCAN single point with density of states (8 atoms, 162 k-points, 1,296-point k-mesh for the density of states): 20 s on 4 vCPUs (Intel Xeon).", "r²SCAN+SOC single point with density of states (8 atoms, 162 k-points, 1,296-point k-mesh for the density of states): 15 s on 16 vCPUs (Intel Xeon).", "Together these used 32 vCPU-minutes."]}}